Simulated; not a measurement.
{"formula": "TiAu2", "space_group": "I4/mmm", "property": "lattice thermal conductivity", "of": {"temperature_K": 300}, "method": {"name": "harmonic phonons by finite displacements in r²SCAN", "program": "Our DFT code for the forces and phonopy 4.13 for the interpolation, with our own scripts for the force constants and sums", "known_error": "In our tests of r²SCAN, 11 of 136 crystals with a measured structure had an imaginary mode, and in 7 crystals whose lowest mode was at 20i to 73i cm⁻¹, VASP's lay within 9 cm⁻¹ of it."}, "notes": ["The electrons are smeared by 0.15 eV, which weakens any anomaly that comes from the Fermi surface.", "The k-points can move a metal's low modes far: in our tests a denser mesh raised one by half in one metal, and made a large imaginary one real in another.", "The spectrum is that of this magnetic state, and weak moments that the real metal lacks could hide an instability.", "Wavevectors q are in the reciprocal axes of the conventional cell.", "The values leave out spin–orbit coupling.", "The remaining notes are on the crystal's structure and ground state.", "r²SCAN can give a metal moments that are too large, or that the real one lacks, and can choose the wrong order."], "values": {"conductivity_W_per_m_K": null}, "structure": {"cell": {"a": 3.434, "c": 8.585}, "sites": [["Ti", "2a", 0, 0, 0], ["Au", "4e", 0, 0, 0.3356]], "relaxed_in": "r²SCAN", "starting_structure": "a calculated one from the Materials Project"}, "ground_state": {"method": "r²SCAN", "program": "our DFT code", "energy_above_hull_meV_per_atom": 0, "magnetic_order": "antiferromagnetic"}, "notes_on_the_results": {"notes": ["No conductivity was calculated, since the Boltzmann equation needs every phonon to be real.", "There are imaginary modes at 1 of the 4 wavevectors that were calculated. The lowest calculated mode is 29i cm⁻¹ at q = (1/2, 1/2, 0). It has 88% of its kinetic energy on Au and 12% on Ti, and moves the atoms mostly perpendicular to c. So in r²SCAN the crystal would distort at 0 K, but that functional can invent such a mode in a magnetic metal. In our test it gave a stable ferromagnet (hcp Co) a mode of about 250i cm⁻¹ in two codes, where PBEsol has a real one at 266 cm⁻¹."]}, "run_times": {"this_property": ["Our DFT code, r²SCAN single point (6 atoms, 1,568 k-points, spin-polarised): 63 s on 4 vCPUs (AMD EPYC).", "Our DFT code, r²SCAN single point, 12 runs (spin-polarised): from 94 s (6 atoms, 1,568 k-points) to 6.5 min (12 atoms, 784 k-points) on 16 vCPUs (AMD EPYC), summing to 35 min.", "phonopy, phonon spectrum and thermal properties from given force constants (3 atoms): 1 s on 4 vCPUs (AMD EPYC).", "phonopy, phonon density of states from given force constants (3 atoms): 1 s on 4 vCPUs (AMD EPYC).", "Together these used 9.5 vCPU-hours."]}}